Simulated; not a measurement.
{"formula": "Ce2ThS5", "space_group": "Pnma", "property": "effective masses", "method": {"name": "r²SCAN without spin–orbit coupling or phonons, as the bare bands' conductivity masses, averaged over each edge's carriers at 300 K", "program": "The DFT code and BoltzTraP2 26.3.1"}, "notes": ["A carrier's mass is the harmonic mean over directions.", "The distance to the next band is the least at one k-point, among the states within 0.1 eV of the edge.", "A density-of-states mass is that of one band with both spins which would hold as many carriers.", "The moments are held in their order, which a real crystal may have lost at 300 K. Another order, even of nearly the same energy, can halve or double a heavy mass.", "Values are capped at 50 mₑ. A heavier mass is only rough, and the interpolation's noise can make it far too light.", "In reality an actinide's 5f bands are much changed by spin–orbit coupling and by correlation, which are left out, so the figures for any edge that is made of them are only a rough guide.", "The remaining notes are on the crystal's structure and ground state.", "r²SCAN leaves the 4f electron of trivalent Ce at the Fermi level, which can make an insulator a metal. A partly filled 4f shell has several states in r²SCAN, and a calculation can end in one that is up to 0.1 eV per atom above the lowest.", "Beside the open 4f shell of trivalent Ce, Eu or Yb, the gap in r²SCAN usually opens at the 4f levels, and was 4 to 8 times too narrow in our tests on five oxides.", "r²SCAN can choose the wrong magnetic order, or give one to a crystal that really has none."], "caution": "Some of these results are doubtful; see the notes after them.", "values": {"electron_mass_mₑ": 1.6, "electron_masses_by_direction_mₑ": {"along b": 1.2, "along a": 1.9, "along c": 2.0}, "electron_density_of_states_mass_mₑ": 0.87, "effective_density_of_conduction_states_at_300_K_per_cm3": 2e+19, "conduction_bottom_at": "Γ", "distance_to_the_next_conduction_band_of_its_spin_eV": 0.08, "distance_to_the_conduction_bottom_of_the_other_spin_eV": 0.29, "hole_mass_mₑ": 24, "hole_masses_by_direction_mₑ": {"along b": 11, "along c": "over 50", "along a": "over 50"}, "hole_density_of_states_mass_mₑ": 8.2, "effective_density_of_valence_states_at_300_K_per_cm3": 5.9e+20, "valence_top_at": "Γ", "distance_to_the_next_valence_band_of_its_spin_eV": 0.0, "distance_to_the_valence_top_of_the_other_spin_eV": 1.0}, "structure": {"cell": {"a": 12.115, "b": 8.309, "c": 7.613}, "sites": [["Ce", "8d", 0.1776, 0.0008, 0.017], ["Th", "4c", 0.009, 0.25, 0.5749], ["S", "4c", 0.0027, 0.25, 0.9573], ["S", "4c", 0.1873, 0.25, 0.3312], ["S", "4c", 0.284, 0.25, 0.8001], ["S", "8d", 0.0995, 0.542, 0.6614]], "relaxed_in": "r²SCAN", "starting_structure": "a calculated one from the Materials Project"}, "ground_state": {"method": "r²SCAN", "program": "dft", "energy_above_hull_meV_per_atom": 0, "magnetic_order": "ferromagnetic", "kind_of_order_is_decided_in_this_method": false}, "notes_on_the_results": {"notes": ["Holes, whose edge lies at Γ: 11.3 mₑ along b, 50 along c and 55 along a, with a harmonic mean of 23.7. Their density-of-states mass, that of one band with both spins which would hold as many carriers as all their valleys do, is 8.20 mₑ. At the edge's own wavevector, the next band of its spin lies 0.05 eV lower. Among the states within 0.1 eV of the edge, that vertical distance falls to zero. The other spin's edge lies about 1.00 eV lower.", "The gap of these bands, 0.60 eV, is well under HSE06's, 2.19, so their edges may be other states than the real ones, or have other shapes.", "The conduction band may be cerium's 4f, which r²SCAN misplaces.", "The remaining notes are on the crystal's structure and ground state.", "The magnetic order is undecided, since the runs disagree on how the lowest states rank."], "on_the_method": {"known_error": "We have no test on magnets or on bands as narrow as its holes', whose masses depend strongly on the functional, and whose real carriers often hop as small polarons."}}, "run_times": {"this_property": ["r²SCAN single point with band energies, stopped by an error, 7 runs (32 atoms, 60 k-points, spin-polarised): from 57 min (bands at 26 k-points) to 68 min (bands at 160 k-points) on 16 vCPUs (AMD EPYC), summing to 7.3 h.", "r²SCAN single point with band energies, 8 runs (32 atoms, 60 k-points, spin-polarised): from 67 min to 1.7 h (both of those: bands at 160 k-points) on 16 vCPUs, summing to 12 h.", "BoltzTraP2, band interpolation and Boltzmann transport (32 atoms, 33 bands, 243 irreducible k-points): 24 s on 4 vCPUs (AMD EPYC).", "Together these used 313 vCPU-hours."]}}